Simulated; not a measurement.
{"formula": "TiMoNi6", "space_group": "Pmm2", "property": "optical response and colour of a metal", "method": {"name": "r²SCAN", "program": "dft", "known_error": "In our tests on 21 metals, its reflectance near 633 nm missed the measured one by 4 percentage points in the median, but by 19 to 28 in copper, TiN and AuAl₂, and in an earlier test by 38 in VN."}, "notes": ["The spectrum is that of independent particles, without local fields or spin–orbit coupling. The free electrons' damping isn't calculated, but taken as 0.1 eV. The transitions between bands are smeared by 0.1 eV, and their lifetimes, which would smooth peaks and dips, are left out.", "A reflectance is a flat surface's at normal incidence, and the colour is that of its mirror reflection in daylight. They and ε are means over polarisations. The film is free-standing and has that mean ε, and the sunlight is AM1.5G. The sphere is far smaller than the wavelength, and a value for a range is a mean over photon energy.", "The lowest plasmon is taken as the first energy at which ε₁ rises through zero with an ε₂ under 2, or under 5 if that zero is sharp. The strongest peak of energy loss can lie far higher. Over 8 eV ε₁ often grazes zero, so the plasmon can be many eV wide, and another zero could have counted. Its energy hasn't been tested against measurement."], "structure": {"cell": {"a": 4.146, "b": 4.997, "c": 4.437}, "sites": [["Ti", "1a", 0, 0, 0], ["Mo", "1d", 0.5, 0.5, 0.3056], ["Ni", "1b", 0, 0.5, 0.9815], ["Ni", "1c", 0.5, 0, 0.3344], ["Ni", "2g", 0, 0.2512, 0.492], ["Ni", "2h", 0.5, 0.2525, 0.813]], "relaxed_in": "r²SCAN", "starting_structure": "a calculated one, made by putting other elements into a structure from the Materials Project or the Crystallography Open Database and relaxing it with the learned potential PET-OMat"}, "values": {"unscreened_plasma_energy_of_free_electrons_eV": 3.22, "least_unscreened_plasma_energy_over_polarisations_eV": 2.64, "polarisation_of_plasmon_and_onset": "along b", "lowest_plasmon_eV": 9.91, "interband_onset_eV": null, "reflectance_percent": {"450 nm": 64, "550 nm": 61, "633 nm": 62, "650 nm": 62}, "permittivity_at_633_nm": {"ε1": 4.4, "ε2": 38}, "interband_ε2": {"0.5 eV": 46, "0.75 eV": 48, "1 eV": 44, "1.25 eV": 42, "1.5 eV": 41, "2 eV": 37, "3 eV": 27, "5 eV": 8.3}, "colour_CIELAB": {"L*": 83, "a*": 1, "b*": -2, "C*": 3}, "sunlight_absorbed_by_an_opaque_piece_percent": 37, "daylight_through_a_10_nm_film_percent": 11, "width_of_hyperbolic_range_eV": 0.0, "absorption_of_a_small_sphere_in_water_um2_per_um3": {"400 to 700 nm": 7.8, "700 to 1350 nm": 3.0}, "mean_interband_ε2_from_800_to_2500_nm": 44}, "ground_state": {"method": "r²SCAN", "program": "dft", "energy_above_hull_meV_per_atom": 18, "magnetic_order": "none"}, "notes_on_the_results": {"notes": ["The free electrons' plasma energy is 3.22 eV (3.2 along a, 3.7 along b and 2.6 along c). The plasmon is given for light polarised along b, where the crystal conducts best. That polarisation's ε₁ first rises through zero at 0.56 eV, but with an ε₂ of 52 that is too damped to count as a plasmon. The lowest zero that is sharp, or has little loss, is the plasmon at 9.91 eV.", "For light polarised along b, the ε₂ of the transitions between bands is already over 1 at 0.3 eV, the lowest energy that is looked at, so no onset is given. A clear window, in which it stays under 1 just above the plasmon, is looked for only where the plasmon lies under 5 eV.", "At 633 nm, depending on the polarisation, it reflects 58% along a, 62% along b and 65% along c, a contrast of 7 points.", "The absorption of a small sphere of it in water has no strong, clear peak between 0.5 and 5 eV, but rises to 56 μm² per μm³ by 5 eV. The sphere's plasmon needs ε₁ near −3.5 and a small ε₂.", "From 2.34 eV to 2.74 eV, ε₁ is negative for one polarisation and positive for another, and that is the widest of several such stretches. But to count as hyperbolic it has to be larger in size than ε₂ in both, and no such range is 0.05 eV wide. Within that stretch it comes nearest at 2.64 eV, where ε is 2.9 + 29i along a, −4.5 + 33i along b and −4.4 + 36i along c."]}, "run_times": {"this_property": ["r²SCAN single point with independent-particle optics (8 atoms, 672 k-points, 336-point k-mesh for the optics, 139 bands, k·p interpolation between the k-points): 2.3 min on 4 vCPUs (AMD EPYC)."]}}